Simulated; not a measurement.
{"formula": "ZrTi3As2", "space_group": "I4mm", "property": "Bader charges", "method": {"name": "r²SCAN, with Bader's analysis of the density", "program": "our DFT code", "known_error": "In our tests on over 100 crystals, our DFT code's and VASP's mean charges of an element differed by 0.01 e in the median, and by about 0.3 e at most, in perchlorates, where our DFT code's match a calculation with all the electrons."}, "notes": ["Sites are numbered by element in the order of the structure's list, and are given only where an element's atoms differ by 0.05 e or more.", "A Bader charge is not an oxidation state: in a salt it's usually smaller, and in an alloy it also counts how the atoms share the space.", "Our own script averages the atoms' charges, and gives any maximum of the density on a bond between two like atoms of a non-metal or metalloid to those atoms.", "Electrons between the atoms, as in an electride, count as an atom's unless the density has a maximum there."], "structure": {"cell": {"a": 3.728, "c": 14.566}, "sites": [["Zr", "2a", 0, 0, 0], ["Ti", "2a", 0, 0, 0.3578], ["Ti", "4b", 0, 0.5, 0.1829], ["As", "2a", 0, 0, 0.5488], ["As", "2a", 0, 0, 0.8137]], "relaxed_in": "r²SCAN", "starting_structure": "a calculated one from the Materials Project"}, "values": {"mean_charges_e": {"Zr": 1.31, "Ti": 0.86, "As": -1.94}, "charges_of_unlike_sites_e": {"Ti1": 1.15, "Ti2": 0.71}, "mean_basin_volumes_Å3": {"Zr": 15.5, "Ti": 12.6, "As": 24.0}}, "ground_state": {"method": "r²SCAN", "program": "our DFT code", "energy_above_hull_meV_per_atom": 20, "magnetic_order": "none"}, "run_times": {"this_property": ["Our DFT code, r²SCAN single point with Bader charges (6 atoms, 1,125 k-points): 22 s on 4 vCPUs (AMD EPYC)."]}}